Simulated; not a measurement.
{"formula": "C12H9ClMnN8", "space_group": "P-1", "property": "magnetic ordering temperature, exchange couplings and magnons", "method": {"name": "r²SCAN linear response, with a classical Monte Carlo", "program": "The DFT code and UppASD 6.0.2"}, "notes": ["The spins are turned slightly, with all the electrons free to relax, and the energy is mapped on E = −Σ J e·e over pairs of unit vectors, so a positive J favours parallel spins.", "The magnons are from linear spin-wave theory without anisotropy.", "The Curie–Weiss temperature is much rougher than an ordering temperature, and can have the wrong sign where couplings compete.", "A coupling's neighbours are the number of such pairs that an atom of its first site has, on average.", "With the same couplings, quantum spins S would have mean-field and Curie–Weiss temperatures (S + 1)/S times as large as these classical ones.", "The remaining notes are on the crystal's structure and ground state.", "r²SCAN makes azides too stable beside N₂. So an azide can seem stable though the real one would release energy by giving off N₂.", "Without a U, the gap in r²SCAN+rVV10 of a compound with moments on an open d shell can be several times too narrow.", "r²SCAN+rVV10 can choose the wrong magnetic order, or give one to a crystal that really has none."], "caution": "Some of these results are doubtful; see the notes after them.", "values": {"neel_temperature_K": 11, "mean_field_temperature_K": 171, "curie_weiss_temperature_K": -101, "model_keeps_the_order": true, "magnon_bandwidth_meV": 16, "fastest_magnon_speed_km_per_s": 7.1, "slowest_magnon_speed_km_per_s": 0.23, "mean_spins_with_what_they_induce_μB": {"Mn": 4.97}, "chief_couplings": [{"pair": "Mn–Mn", "distance_Å": 3.49, "neighbours": 1, "spins": "parallel", "J_meV": 9.0}, {"pair": "Mn–Mn", "distance_Å": 5.24, "neighbours": 1, "spins": "opposed", "J_meV": -34.7}, {"pair": "Mn–Mn", "distance_Å": 7.18, "neighbours": 2, "spins": "opposed", "J_meV": -0.09}, {"pair": "Mn–Mn", "distance_Å": 8.67, "neighbours": 1, "spins": "opposed", "J_meV": -0.15}]}, "structure": {"cell": {"a": 7.184, "b": 9.774, "c": 10.199, "alpha": 99.81, "beta": 91.33, "gamma": 104.46}, "sites": [["Mn", "2i", 0.2168, 0.1212, 0.4799], ["C", "2i", 0.0499, 0.3381, 0.1417], ["C", "2i", 0.0351, 0.2408, 0.2296], ["C", "2i", 0.078, 0.8999, 0.8087], ["C", "2i", 0.0495, 0.7062, 0.9827], ["C", "2i", 0.1729, 0.4086, 0.418], ["C", "2i", 0.1813, 0.939, 0.9315], ["C", "2i", 0.1677, 0.8448, 0.0206], ["C", "2i", 0.2711, 0.4499, 0.5501], ["C", "2i", 0.3072, 0.5911, 0.6179], ["C", "2i", 0.405, 0.3795, 0.7262], ["C", "2i", 0.3927, 0.6254, 0.7467], ["C", "2i", 0.4413, 0.5176, 0.8016], ["N", "2i", 0.0475, 0.8962, 0.4136], ["N", "2i", 0.1043, 0.7983, 0.3574], ["N", "2i", 0.1296, 0.2767, 0.3579], ["N", "2i", 0.1582, 0.7031, 0.3032], ["N", "2i", 0.3214, 0.3457, 0.603], ["N", "2i", 0.3815, 0.063, 0.629], ["N", "2i", 0.4133, 0.0807, 0.3317], ["N", "2i", 0.4836, 0.9909, 0.6468], ["H", "2i", 0.1403, 0.4467, 0.1695], ["H", "2i", 0.0883, 0.976, 0.7418], ["H", "2i", 0.0352, 0.6333, 0.0531], ["H", "2i", 0.1358, 0.4938, 0.3747], ["H", "2i", 0.2461, 0.8798, 0.1174], ["H", "2i", 0.269, 0.6718, 0.5694], ["H", "2i", 0.4438, 0.2926, 0.7642], ["H", "2i", 0.49, 0.4599, 0.0986], ["H", "2i", 0.4229, 0.7346, 0.8012], ["Cl", "2i", 0.3304, 0.1117, 0.975]], "relaxed_in": "r²SCAN+rVV10", "starting_structure": "a measured one from the Crystallography Open Database"}, "ground_state": {"method": "r²SCAN+rVV10", "program": "dft", "energy_above_hull_meV_per_atom": 336, "magnetic_order": "antiferromagnetic"}, "notes_on_the_results": {"notes": ["In this calculation it is an insulator. Its k-mesh is coarser than usual, since the response on the usual one is too large for what a run is given here, so the couplings are less well converged.", "All of one atom's couplings add up to: Mn +44.1 meV. In such a sum each counts as positive where it favours this order. The model fades them out between 7 and 14 Å, and each sum is of the faded ones, though the chief couplings are given whole. In the model, parallel spins lie 35 meV per spin above this order, with the structure held.", "In the model this order is stable against every small turn, so no spiral, canting or other order lies lower.", "In one direction its order has next to no stiffness, since its layers or chains are hardly coupled or since couplings cancel, and a lone layer or chain of such spins never quite orders. So the Monte Carlo's figure is only an estimate: the temperature at which the order spreads across the finite sample that was simulated, or across one of its layers. Whether and where the real crystal orders would depend on its anisotropy and on quantum fluctuations, which are left out.", "The response is on a k-mesh of 12 points, with a smearing of 0.05 eV.", "For Cr, Mn, Fe and Ni, r²SCAN's couplings are usually too strong (judging by Alaei et al., arXiv:2504.15764). Classical spins order too low, which partly hides that in the temperature.", "The remaining notes are on the crystal's structure and ground state.", "Its volume ends 8% smaller than in the measured structure from which it began. The calculation leaves out thermal and zero-point expansion."]}, "run_times": {"this_property": ["r²SCAN single point (124 atoms, 18 k-points, spin-polarised, light settings): 33 s on 16 vCPUs (AMD EPYC).", "r²SCAN single point with exchange couplings (124 atoms, 12 k-points, spin-polarised): 8.5 min on 16 vCPUs (Intel Xeon).", "UppASD, classical Heisenberg Monte Carlo temperature scan with the model's ground state and spin waves (4 spins and 52 couplings per cell, supercells of some thousands of spins): 2.7 min on 2 vCPUs (AMD EPYC).", "UppASD, classical Heisenberg Monte Carlo temperature scan with the model's ground state and spin waves, repeated with runs 16 times as long (4 spins and 52 couplings per cell, supercells of some thousands of spins): 14 min on 4 vCPUs (AMD EPYC).", "Together these used 3.4 vCPU-hours."]}}